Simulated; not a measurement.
{"formula": "Ho(TeO3)Cl", "space_group": "Pnma", "property": "relaxed structure and formation energy", "method": {"name": "r²SCAN", "program": "our DFT code", "known_error": "On compounds of trivalent lanthanides with 4f in the core in our tests, it missed measured volumes by 1.5% and five formation enthalpies by 0.1 eV per atom on average. Its competing phases and elements may have used any of our builds. Put on one zero, their energies agreed within 0.13 meV per atom in nine of ten, but about one magnetic run in fifty ended in another state."}, "notes": ["A learned potential took the relaxation's first steps, and DFT finished it. No distortion of lower symmetry was looked for, except any that an order of spins or orbitals brings, so the crystal may be unstable against one.", "The values with spin–orbit coupling rest on a further run, with no atom moved. All the others leave it out. In our tests on six compounds, our DFT code and VASP differed by 0.01 eV per atom on average in the coupling's effect on the formation energy.", "The hull is built from a list of measured and predicted phases of these elements, in the same method. Most of those were relaxed by a learned potential and then loosely by DFT, which in a few left the potential's cell as it was.", "A label such as O1 counts that element's sites, in the structure's order.", "Our list of phases has no other structure of this formula, so none was compared.", "Ho is calculated as trivalent, with its 4f electrons held in the core, so their moment and levels are left out. Its PAW file is pslibrary's, regenerated with an added f projector that was set by agreement with VASP.", "Holding 4f in the core leaves false steps in formation energy from one lanthanide to the next. In our tests against measurement, and relative to La₂O₃, the sesquioxides in plain r²SCAN are bound too weakly by 0.4 eV for each Pr, 0.25 for Nd and 0.1 for Sm, and too strongly by up to 0.1 for Tb to Er and 0.2 for Tm. Gd's and Lu's, with 4f in the valence, are 0.15 and 0.2 too weak on that scale. The steps are smaller in alloys. The energy above the hull mostly cancels these steps. A frozen 4f shell overstates the lanthanides' contraction. In our r²SCAN tests against measured cells, insulators' volumes were typically 2% too large with Pr or Nd and 1 to 2% too small with Dy to Tm, against 0.5% too large with Y, La or Lu.", "The gap in r²SCAN is usually too narrow, but the 4f levels that are left out, above all Pr's and Tb's, can really lie inside a wide gap, and make the real one narrower still.", "Its values with spin–orbit coupling are our DFT code's without it, plus the changes that VASP finds in r²SCAN, since our DFT code can't add it with our PAW files that hold 4f electrons in the core."], "values": {"formation_energy_eV_per_atom": -2.365, "energy_above_hull_meV_per_atom": 0, "band_gap_eV": 4.4, "gap_is_direct": false, "least_direct_gap_eV": 4.48, "density_g_per_cm3": 5.4, "volume_Å3_per_atom": 19.28, "magnetic_order_without_4f_moments": "none", "formation_energy_with_spin_orbit_eV_per_atom": -2.352, "band_gap_with_spin_orbit_eV": 4.37, "least_direct_gap_with_spin_orbit_eV": 4.45, "dimensions_of_bonding": 3, "is_polar": false, "nearest_neighbours_Å": {"Te–O": 1.85, "Ho–O": 2.17, "Ho–Cl": 2.76}, "neighbours": {"Ho": "5 O (1 at 2.17, 2 at 2.24 and 2 at 2.34 Å) and 2 Cl at 2.76 and 2.82 Å [HoO₅Cl₂ pentagonal bipyramid]", "Te": "3 O (1 at 1.85 and 2 at 1.89 Å) [TeO₃ trigonal pyramid]", "Cl": "2 Ho at 2.76 and 2.82 Å (146° apart)", "O1": "1 Te at 1.85 Å and 1 Ho at 2.17 Å", "O2": "1 Te at 1.89 Å and 2 Ho at 2.24 and 2.34 Å"}, "shortest_distances_of_other_pairs_Å": {"Ho–Ho": 3.78}, "lowest_mixture_of_other_formulas": [{"formula": "HoTe2O5Cl", "space_group": "P-1", "share_of_atoms": 0.75, "formation_energy_eV_per_atom": -1.955, "structure_is_from": "the Materials Project"}, {"formula": "HoOCl", "space_group": "R-3m", "share_of_atoms": 0.25, "formation_energy_eV_per_atom": -3.492, "structure_is_by_analogy": true}], "energy_above_that_mixture_meV_per_atom": -26}, "measured": ["Measured at an unlisted temperature: a = 7.302 Å, b = 6.965 Å and c = 9.052 Å (Meier and Schleid, Zeitschrift für anorganische und allgemeine Chemie 628, 526, 2002; COD 1531815). The relaxed volume is 0.5% larger. In the measured cell, the relaxed fractional coordinates put every atom within 0.07 Å of its measured place.", "Measured: volume 19.18 Å³/atom (diffraction)."], "structure": {"cell": {"a": 7.381, "b": 6.936, "c": 9.04}, "sites": [["Ho", "4c", 0.0914, 0.25, 0.0362], ["Te", "4c", 0.1857, 0.25, 0.6306], ["Cl", "4c", 0.4239, 0.25, 0.1904], ["O", "4c", 0.2407, 0.25, 0.8299], ["O", "8d", 0.143, 0.5663, 0.0667]], "relaxed_in": "r²SCAN", "before_relaxation": {"source": "a measured one from the Crystallography Open Database", "space_group": "Pnma", "cell": {"a": 7.302, "b": 6.965, "c": 9.052}, "sites": [["Ho", "4c", 0.0947, 0.25, 0.038], ["Te", "4c", 0.1839, 0.25, 0.6313], ["Cl", "4c", 0.4316, 0.25, 0.1874], ["O", "4c", 0.2425, 0.25, 0.8284], ["O", "8d", 0.1459, 0.567, 0.0651]]}}, "notes_on_the_results": {"notes": ["Through its 2 Cl and 5 O, Ho shares edges with 2 Ho and 1 Te, and corners with 2 Ho and 3 Te. Through its 3 O, Te shares an edge with 1 Ho, and corners with 3 Ho.", "The formation energy is relative to hcp Ho (taken without spin, though weak 5d moments would lower that metal by about 20 meV per atom in r²SCAN with 4f frozen), trigonal Te, Cl₂ molecules and O₂ molecules.", "The relaxed crystal is itself among the listed phases, one from the Materials Project, and the Materials Project or the COD lists a sample in its space group.", "No moments survive from a start with parallel spins.", "The band gap is indirect, from a point near k = (0.35, 0.07, 0) to a point near k = (0.02, 0.32, 0.24). The least direct gap lies at a point near k = (0.21, 0.31, 0.16). Here k is in the reciprocal axes of the conventional cell.", "In VASP's r²SCAN, the gap with spin–orbit coupling is 4.36 eV, against 4.39 eV without it."]}, "run_times": {"relaxation_and_ground_state": ["The learned potential PET-OMat, first guess at the structure, which DFT may not use (24 atoms): 9 s on 4 vCPUs (Intel Xeon).", "Our DFT code, r²SCAN single point (24 atoms, 24 k-points, spin-polarised): 18 s on 4 vCPUs (AMD EPYC).", "Our DFT code, r²SCAN single point (24 atoms, 96 k-points): 16 s on 16 vCPUs (AMD EPYC).", "Our DFT code, r²SCAN relaxation (24 atoms, 24 k-points, 5 steps): 14 s on 16 vCPUs (AMD EPYC).", "Our DFT code, r²SCAN single point with band energies, 3 runs (24 atoms, 24 k-points): from 10 s (bands at 23 k-points) to 19 s (bands at 58 k-points) on 16 vCPUs (AMD EPYC), summing to 42 s."]}}